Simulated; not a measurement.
{"formula": "BiOSe", "space_group": "I4/mmm", "property": "spin–orbit splittings at the band edges", "method": {"name": "r²SCAN with spin–orbit coupling", "program": "dft", "known_error": "In our tests on 11 semiconductors with no atom heavier than tellurium, r²SCAN's split-off energies were typically 5% under the measured ones (in Carrier and Wei, arXiv:cond-mat/0403409), while its gaps are usually too narrow, and its spin splittings have had only one test against measurement (Sakano et al., arXiv:1205.3005)."}, "notes": ["The bands, and so the gap, were made self-consistent with spin–orbit coupling, with no atom moved.", "The crystal has an inversion, which with time reversal keeps every level twofold, so no band's spins are split.", "Coordinates of k are in the reciprocal axes of the conventional cell.", "The remaining notes are on the crystal's structure and ground state.", "The ground state's two gaps alone don't show whether spin–orbit coupling has inverted the bands.", "Without spin–orbit coupling, the gap in r²SCAN of a compound of Pb, Bi or Po can be far wider than the real one, as it is in PbTe and Bi₂Te₃.", "With spin–orbit coupling a gap in r²SCAN is usually too narrow, unless the bands are inverted, so it needn't be nearer the real one than the gap without."], "caution": "Some of these results are doubtful; see the notes after them.", "structure": {"cell": {"a": 3.994, "c": 15.541}, "sites": [["Bi", "4e", 0, 0, 0.1694], ["O", "4d", 0, 0.5, 0.25], ["Se", "4e", 0, 0, 0.4246]], "relaxed_in": "r²SCAN", "starting_structure": "a calculated one from the Alexandria database"}, "values": {"r²SCAN_gap_without_the_coupling_eV": 0.64, "r²SCAN_gap_with_the_coupling_eV": 0.51, "valence_top_at": "zone-boundary point k = (0.5, 0, 0.5)", "conduction_bottom_at": "near k = (0, 0, 0.3)", "valence_spin_splitting_meV": 0, "valence_spin_splitting_coefficient_α_eV_Å": 0, "conduction_spin_splitting_meV": 0, "conduction_spin_splitting_coefficient_α_eV_Å": 0}, "ground_state": {"method": "r²SCAN", "program": "dft", "energy_above_hull_meV_per_atom": 39, "magnetic_order": "none"}, "notes_on_the_results": {"notes": ["In so narrow a gap the coupling may have inverted the bands, which this calculation doesn't check.", "Without the coupling, neither edge is a threefold level that lies clear of the other bands, so no split-off energy is given."]}, "run_times": {"this_property": ["r²SCAN+SOC single point with band energies (6 atoms, 147 k-points, with a search for the band edges): 47 s on 16 vCPUs (AMD EPYC)."]}}